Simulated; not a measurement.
{"step": "Pt(CH3)3(Cp)* + O* → Pt(CH2)(CH3)2(Cp)* + OH*", "abbreviations": {"Cp": "cyclopentadienyl, C5H5"}, "face": "Pt(111)", "about": "Part of a network of reactions for the thermal atomic layer deposition of Pt on itself. The slab was cut from the crystal at rev-vdW-DF2's lattice (a = 3.954 Å), and is 6.8 Å thick, with its lowest 50% of atoms held. In rev-vdW-DF2's tests of this slab with Cl, CO and an adatom, a finer k-mesh than the energies' moved an energy of adsorption by up to 0.02 eV (1.5%), a wider cell (where the site was the same) by 0.03 eV (1.7%), and more held layers by 0.04 eV (2.7%), where the percentages are of those energies' mean size.", "method": "Plane-wave PAW DFT in our DFT code. rev-vdW-DF2 made the structures and vibrations, from starts that learned potentials proposed, and r²SCAN+rVV10, optB88-vdW and RPBE are single points on those structures. optB88-vdW is close kin to rev-vdW-DF2, so their agreement shows little, and RPBE has no dispersion, so it binds large fragments too weakly. A star marks what is adsorbed. Each fragment is alone in its cell on a clean face, where a film that grows is crowded and rough. Energies are electronic, with no zero-point energy unless they say so. The slab is Pt100, with its lowest 50 atoms held, in a cell of 1.69 nm² by 27.5 Å, with a dipole correction. Its k-mesh is 2×2 shifted for structures and 2×2 shifted for energies, which are extrapolated from a Gaussian smearing of 0.2 eV. Each energy had a search for lower electronic states. rev-vdW-DF2's also tested for a magnet, and the other methods have spin only where it found one. Wavenumbers are with the slab held still, so by the reduced mass the stretch of a bond to one of its atoms is too low, by up to about half where that atom is much the lighter. Reactants and products are each at their lowest found, and apart, from runs that aren't among those timed here. For a metal complex that any cycle doses, a whole silane, H2, O2, O3 and N2O, that is only among the forms in which it lands from the gas. Atoms count as bonded within 1.22 times the sum of their covalent radii plus 0.1 Å, and hollows of different stacking aren't told apart.", "search": "The learned potential PET-MAD began 18 scans and 40 guesses with the bonds half made, and refined the lowest, which it also tried at 24 other places. Another learned potential climbed from 32 copies of the lowest tops. DFT tried 3 of the lowest paths, and a lower one may exist. Moves between sites and conformers are taken to be faster than the step. One calculator jumped between all these structures, which is the likely cause of any warning on its trajectory's energy.", "known_errors": ["Against 15 barriers of small molecules on Ru, Rh, Ir and NiAl, derived from measurements (three are those of functionals that match molecular beams, one of them RPBE), the mean absolute error was 0.41 eV (46% of the mean size) in rev-vdW-DF2, 0.50 (55%) in r²SCAN+rVV10, 0.35 (39%) in optB88-vdW and 0.16 (18%) in RPBE. On average rev-vdW-DF2 put the 7 from the gas 0.56 eV (77%) too low, the 5 splittings on the surface 0.29 eV (31%) too low and the 3 recombinations 0.28 eV (22%) too high. In rev-vdW-DF2, 29 differences between them of over 0.2 eV (0.87 on average) were 58% off, and 86% had the right sign. So rev-vdW-DF2 missed our pass mark (0.2 eV and 25%, with differences under 50% off and 85% right in sign). RPBE met it. Trends between faces are barely tested. No measured case had a halogen, a precursor or a large ligand, or was on Mo or a silicide.", "In all 26 whole reactions that were checked against tabulated enthalpies (of metal halides, carbonyls and RuO₄), all four methods put the way from the gaseous precursor to the film too far uphill, by a mean 1.6 to 1.9 eV a molecule (47% to 57% of the mean size). Their spread doesn't show this error, and how it's shared among the steps is unknown.", "A random 162 steps were searched again on PET-MAD alone, about three times as hard and from another seed. In rev-vdW-DF2 its top was over 0.1 eV lower (about 14% of a typical barrier) in 24, and that much higher in 11. Only 10 of the lower ones were converged saddles that lead to the products, and those were at most 0.5 eV lower.", "As a test of the program alone, VASP made r²SCAN+rVV10 single points on the same structures for 1099 steps of smaller fragments without spin. Its barriers differed from our DFT code's by a mean 0.004 eV (0.6% of their mean size), and by at most 0.03."], "outcome": "The top is a saddle that was converged on DFT's forces, with a negative curvature along its mode. DFT relaxations from its two sides gave the structures before and after it. Those could stop at 0.05 eV/Å, so either may be a shelf and no true minimum.", "top_above_the_reactants_eV": {"rev-vdW-DF2": 1.3, "r²SCAN+rVV10": 1.52, "optB88-vdW": 1.22, "RPBE": 1.06, "range": "0.46 eV, 36% of their mean size (0.30 eV without RPBE)"}, "reaction_energy_eV": {"rev-vdW-DF2": -1.6, "r²SCAN+rVV10": -1.79, "optB88-vdW": -1.5, "RPBE": -0.69, "range": "1.10 eV, 79% of their mean size (0.29 eV without RPBE)", "signs": "agree"}, "rates": {"about": "By transition-state theory, at kT/h over the highest in free energy of the top and the two sides, with no tunnelling, diffusion or count of equivalent paths. Where two fragments meet, a constant is per site, and is to be multiplied by both coverages. The adsorbate's atoms vibrate harmonically on a rigid slab, with imaginary modes and those under 50 cm⁻¹ raised to that, which understates the entropy of what is loosely bound.", "°C": [200, 300, 400], "forward": {"rev-vdW-DF2_zero_point_change_to_the_top_eV": -0.08, "rev-vdW-DF2_prefactor_over_the_top_at_300_°C_per_s": "2.9e+12", "log10_rate_constant_per_s": {"rev-vdW-DF2": [-0.5, 1.7, 3.4], "r²SCAN+rVV10": [-2.8, -0.2, 1.7], "optB88-vdW": [0.3, 2.4, 3.9], "RPBE": [2.0, 3.8, 5.1], "range": [4.8, 4.0, 3.4], "range_without_RPBE": [3.1, 2.6, 2.2]}}, "backward": {"rev-vdW-DF2_zero_point_change_to_the_top_eV": -0.1, "rev-vdW-DF2_prefactor_over_the_top_at_300_°C_per_s": "1.1e+14", "log10_rate_constant_per_s": {"rev-vdW-DF2": [-15.9, -10.6, -6.9], "r²SCAN+rVV10": [-20.2, -14.2, -9.9], "optB88-vdW": [-14.1, -9.1, -5.6], "RPBE": [-3.7, -0.5, 1.7], "range": [16.5, 13.7, 11.6], "range_without_RPBE": [6.1, 5.1, 4.3]}}}, "in_rev-vdW-DF2": {"apart": {"Pt(CH3)3(Cp)*": "C to 1 Pt (×3)", "O*": "O to 3 Pt", "Pt(CH2)(CH3)2(Cp)*": "Pt to 3 Pt; C to 1 Pt (×5)", "OH*": "O to 2 Pt"}, "along_the_path": {"before": {"eV_against_the_top_on_the_structures_mesh": -0.94, "parting_C10–H12_Å": 1.13, "forming_H12–O24_Å": 4.2, "bonded": "O to 3 Pt"}, "top": {"eV_against_the_top_on_the_structures_mesh": 0.0, "parting_C10–H12_Å": 1.32, "forming_H12–O24_Å": 1.4, "bonded": "C to 1 Pt; O to 2 Pt"}, "after": {"eV_against_the_top_on_the_structures_mesh": -0.86, "parting_C10–H12_Å": 2.6, "forming_H12–O24_Å": 0.99, "bonded": "C to 1 Pt; O to 2 Pt"}}, "at_the_top": {"bonds_to_the_slab_Å": {"C10–Pt(s)": [2.18], "O24–Pt(s)": [2.03, 2.04]}, "own_bonds_Å": {"Pt1–C2": 2.08, "Pt1–C6": 2.08, "Pt1–C10": 2.19, "C10–H12": 1.32, "Pt1–C14": 2.4, "Pt1–C16": 2.39, "C14–C16": 1.44, "Pt1–C18": 2.32, "C16–C18": 1.41, "Pt1–C20": 2.22, "C18–C20": 1.45, "Pt1–C22": 2.31, "C14–C22": 1.41, "C20–C22": 1.44}, "bader_charge_e": -0.22, "bader_charges_e": {"Pt1": 0.53, "C2": -0.09, "C6": -0.07, "C10": -0.35, "C14": -0.07, "C16": -0.07, "C18": -0.08, "C20": -0.1, "C22": -0.06, "O24": -0.79}, "work_function_eV": {"clean": 5.94, "with_it": 4.73}, "d_band_centre_of_the_bonded_atoms_when_clean_eV": -2.17, "largest_move_of_a_slab_atom_Å": 0.19, "wavenumbers_cm-1": "1117i 17 27 41 49 62 90 120 143 152 164 186 206 233 241 252 257 301 361 391 433 528 533 560 561 581 626 785 794 809 813 823 833 843 851 861 876 895 905 975 979 999 1031 1038 1044 1102 1207 1213 1237 1244 1322 1335 1347 1394 1406 1409 1420 1428 1429 2940 2951 2984 3032 3041 3047 3054 3073 3109 3132 3143 3151 3160", "structure_Å": "Pt1 0.00 0.00 4.05; C2 1.56 1.38 4.00; H3 1.30 2.22 3.35; H4 1.77 1.73 5.02; H5 2.43 0.86 3.58; C6 -1.03 1.54 5.01; H7 -2.10 1.44 4.78; H8 -0.86 1.43 6.09; H9 -0.67 2.52 4.68; C10 -0.89 0.95 2.29; H11 -0.83 2.03 2.49; H12 0.20 0.30 1.95; H13 -1.91 0.57 2.41; C14 0.65 -2.29 3.71; H15 1.19 -2.64 2.84; C16 -0.79 -2.24 3.84; H17 -1.50 -2.54 3.07; C18 -1.11 -1.74 5.12; H19 -2.11 -1.59 5.52; C20 0.13 -1.39 5.78; H21 0.24 -1.01 6.79; C22 1.21 -1.78 4.90; H23 2.27 -1.66 5.11; O24 1.35 -0.35 1.47; Pt(s) -0.78 0.89 0.12; Pt(s) 0.81 -1.70 0.04; Pt(s) 2.26 0.81 0.07"}}, "notes": ["Pt(CH3)3(Cp)* is taken as it lands from the gas, with no full bond from its Pt to the slab. A form with one may be much lower, and may be the one in which it lands on another face.", "Whatever has over nine atoms other than H is in a wider cell than the rest. Each energy is taken against its own cell's clean slab."], "doubts": ["Some of these results are doubtful; see the notes after them."], "notes_on_the_results": {"doubts": ["Pt(CH2)(CH3)2(Cp)* has a ring that lies on the slab, and holds its Pt by only one carbon, so it's well on the way to splitting."]}, "run_times": ["a search for a fragment's poses with the learned potential PET-MAD (123 atoms): 1,475 s on 16 vCPUs (Intel Xeon).", "a search for a step's saddles with the learned potential PET-MAD (124 atoms): 5,100 s on 16 vCPUs (Intel Xeon).", "rev-vdW-DF2 search for a saddle and its ends in our DFT code, with the learned potential PET-MAD choosing the steps, 2 runs (124 atoms): 1,102 to 6,742 s each on 16 vCPUs (AMD EPYC, Intel Xeon).", "rev-vdW-DF2 relaxation of a slab in our DFT code (100 atoms): 124 s on 16 vCPUs (Intel Xeon).", "rev-vdW-DF2 single point on a slab in our DFT code, with a search for lower electronic states, 3 runs (100 to 124 atoms): 143 to 1,488 s each on 16 vCPUs (AMD EPYC, Intel Xeon).", "r²SCAN+rVV10 single point on a slab in our DFT code, with a search for lower electronic states, 2 runs (100 to 124 atoms): 306 to 456 s each on 16 vCPUs (AMD EPYC, Intel Xeon).", "optB88-vdW single point on a slab in our DFT code, with a search for lower electronic states, 2 runs (100 to 124 atoms): 60 to 137 s each on 16 vCPUs (AMD EPYC).", "RPBE single point on a slab in our DFT code, with a search for lower electronic states, 2 runs (100 to 124 atoms): 147 to 179 s each on 16 vCPUs (Intel Xeon).", "searches for saddles and their ends with a learned potential, and not DFT (124 atoms): 37 s on one shared H100.", "rev-vdW-DF2 force constants of an adsorbate by finite differences in our DFT code, 4 runs (124 atoms): 1,426 to 2,703 s each on 16 vCPUs (AMD EPYC, Intel Xeon)."]}